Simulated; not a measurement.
{"formula": "LuNi7O12", "space_group": "Im-3", "property": "Bader charges", "method": {"name": "r²SCAN+U (U = 2.4 eV on Ni), with Bader's analysis of the density", "program": "our DFT code", "known_error": "In our tests on over 100 crystals, our DFT code's and VASP's mean charges of an element differed by 0.01 e in the median, and by about 0.3 e at most, in perchlorates, where our DFT code's match a calculation with all the electrons."}, "notes": ["A Bader charge is not an oxidation state: in a salt it's usually smaller, and in an alloy it also counts how the atoms share the space.", "Our own script averages the atoms' charges, and gives any maximum of the density on a bond between two like atoms of a non-metal or metalloid to those atoms.", "Electrons between the atoms, as in an electride, count as an atom's unless the density has a maximum there.", "The remaining notes are on the crystal's structure and ground state.", "r²SCAN+U can choose the wrong magnetic order, or give one to a crystal that really has none."], "caution": "The crystal's structure or ground state is in some doubt; see the notes after the results.", "structure": {"cell": {"a": 7.174}, "sites": [["Lu", "2a", 0, 0, 0], ["Ni", "6b", 0, 0.5, 0.5], ["Ni", "8c", 0.25, 0.25, 0.25], ["O", "24g", 0, 0.1735, 0.3056]], "relaxed_in": "r²SCAN+U (U = 2.4 eV on Ni)", "starting_structure": "a calculated one from the Open Quantum Materials Database"}, "values": {"mean_charges_e": {"Lu": 2.27, "Ni": 1.47, "O": -1.05}, "mean_basin_volumes_Å3": {"Lu": 11.3, "Ni": 7.7, "O": 10.0}}, "ground_state": {"method": "r²SCAN+U", "program": "our DFT code", "energy_above_hull_meV_per_atom": 90, "magnetic_order": "ferromagnetic"}, "notes_on_the_results": {"notes": ["The remaining notes are on the crystal's structure and ground state.", "The Ni ions lie on a symmetry axis and, by a rough count from the net moment, may have their d level partly filled, and no run started from a Jahn–Teller distortion that alternates from ion to ion. So r²SCAN+U could have missed a gap that needs such a distortion, or an order of the orbitals or charges.", "The crystal comes out as a metal with its U, which suits insulators: a U favours moments, and an order of charges or orbitals that would open a gap can be missed."]}, "run_times": {"this_property": ["Our DFT code, r²SCAN+U single point with Bader charges (20 atoms, 8×8×8 k-mesh, spin-polarised): 33 s on 16 vCPUs (AMD EPYC)."]}}